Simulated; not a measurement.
{"reaction": "[Zr(OH)₂(H₂O)₆]²⁺ + NH₃ ⇌ [Zr(NH₃)(OH)₂(H₂O)₅]²⁺ + H₂O", "what": "Exchange of hydroxide, oxide or water for NH₃, to give Zr(IV) with 1 × ammonia, at a net charge of +2", "ligand": {"name": "ammonia", "as_a_neutral_molecule": "NH₃", "SMILES_without_its_movable_protons,_and_with_its_donors_numbered": "[NH3:1]"}, "about": "An equilibrium in water at 25 °C and infinite dilution, of the sort that decides what wet etches, cleans and polishes dissolve and keep in solution. A complex here has one central atom, and is given in its lowest form found, with whatever number of bound waters that has. Ions and ligands are crossed to fill series, so many of these species would really precipitate, polymerise or react further, or form too slowly to be seen, and none of that is considered.", "series": ["Exchange of hydroxide, oxide or water for NH₃, to give M(IV) with 1 × ammonia, at a net charge of +2", "Exchange of hydroxide, oxide or water for L, with a charge of 0, to give Zr(IV) with 1 × L, at a net charge of +2", "Exchange of hydroxide, oxide or water for NH₃, to give Zr(IV) with n × ammonia, at a net charge of +2", "Exchange of hydroxide, oxide or water for NH₃, to give Zr(IV) with 1 × ammonia, at a net charge of q"], "method": {"solvent": "There are two models of the water, both inside a continuum. The fuller one gives each solute 12 explicit outer waters, beyond any that are bound to its centre. The other has no outer waters. The continuum has no hydrogen bonds, and hydrates small or highly charged ions too weakly, so without outer waters a reaction that neutralises charge is often too favourable by many powers of ten.", "structures": "The learned potential OrbMol-v2, with a cheap continuum and corrections from DFT, searched the number of bound waters, the donors, the protons' places, the shape and the conformation. The lowest forms were then relaxed in B3LYP-D4 by PySCF, in C-PCM water with SMD's radii, with def2-SVP on H to F, def2-TZVP on heavier atoms (less the main groups' f functions), and diffuse functions on N, chalcogens and halogens. They were ranked by their free energy in ωB97M-V, the main method, less 8 kJ/mol for each bound water, which is our estimate of its gain from outer waters. The lowest was given outer waters, as were any close second and any likely form with one or two more bound waters, which may last only among outer ones. The lowest of those was then taken, by that method and the potential's vibrations, or by DFT's own where those were in doubt. It's used in every method. The model with no outer waters uses the form from which that cluster was begun, which needn't be its own lowest. Except under its clusters, a species is described below as it is with no outer waters.", "outer_waters": "The learned potential searched about 250 arrangements of the outer waters on that form, and B3LYP-D4 relaxed the whole of the likeliest cluster in which the solute keeps its protons and ligands. Its vibrations are from one-sided differences of DFT's forces, less the potential's estimate of their anharmonic error. A solute X has the chemical potential of X(H₂O)₁₂, less that of (H₂O)₁₂ at a twelfth of the liquid's concentration. One minimum so stands for the liquid's many arrangements. Bound waters may come off as it relaxes, which leaves more than 12 outer ones, and those further ones are subtracted at water's own chemical potential. The solute's conformation isn't searched again among the waters, so it may keep an inner hydrogen bond that they would really open. A free ligand, or an ion with only water's ligands, usually has the mean of two or three independent searches. Any CCSD(T) value with outer waters is ωB97M-V's, plus what CCSD(T) changes in the reaction without them, in which each proton is for this counted as H₃O⁺ less H₂O. There is none if a species has another form among the waters.", "free_energies": "All methods share the terms for nuclear motion: a rigid rotor with B3LYP-D4's unscaled harmonic vibrations, from differences of its forces, with Grimme's free-rotor entropy for modes under about 100 cm⁻¹. Small imaginary wavenumbers, which waters' nearly free turns often give, count as real. The terms include the spin's multiplicity and the symmetry number, which for a complex and its clusters is that of its donors on the nearest ideal polyhedron, halved if it's chiral and its ligand isn't. A linear complex has the whole molecule's, if that is larger. Other forms, conformers and orbital degeneracy aren't counted. Solutes are at 1 mol/L, and water is the pure liquid.", "stand_ins": "So it searched again, with a closed-shell element standing in for the centre, for the outer waters of [Zr(OH)₂(H₂O)₆]²⁺, and for the outer waters of [Zr(NH₃)(OH)₂(H₂O)₅]²⁺. DFT relaxed both results with the real element, and the second was taken if it was clearly lower or a new form.", "energies": "Final energies are single points by PySCF, in the def2-TZVPD basis with density fitting, in SMD's continuum of water at 25 °C, with SMD18's radii for Br and I and at least 2 Å for each metal. Elements past Kr have def2's scalar-relativistic core potentials, and there is no other relativity, no spin–orbit coupling and no counterpoise correction. The second continuum is C-PCM, with 1.2 times the van der Waals radii (1.32 Å for H, and at least 2.4 Å for metals) and no surface tensions. The values in a vacuum are on the same structures. There most ions with two or more negative charges don't bind their last electrons, which only the basis holds in. CCSD(T) is a composite estimate of its basis limit in a vacuum, with ωB97M-V's solvation energy added: Hartree–Fock in quadruple zeta, MP2's correlation extrapolated from triple and quadruple zeta (both by PySCF), and Psi4's DLPNO-CCSD(T) less its local MP2 in triple zeta, with its normal cut-offs, but for a tight one on pairs and looser ones on triples. The bases are jun-cc-pV(n+d)Z for H, B to F and Al to Cl, cc-pwCVnZ for the d block, and aug-cc-pwCVnZ less its highest diffuse shell for the heavier p block, with core potentials from Cu on. The d block's outer cores and the heavier p block's d shells are correlated, and other cores are frozen. On 14 small reactions of ours, the local approximation was 0.014 eV (0.6% of their mean size) from canonical CCSD(T) on average, and at most 0.04 eV (3%), and bound every complex a little too weakly. ", "water": "With outer waters, a water molecule's chemical potential is the step from (H₂O)₁₂ to (H₂O)₁₃, by the means of about 16 searches of each. Without them, it's that of one molecule in the continuum, at 55.34 mol/L.", "properties": "Charges, spins and Wiberg's bond orders are of ωB97M-V's orbitals in SMD, in intrinsic atomic orbitals that are built on the free atoms' Hartree–Fock orbitals. The frontier levels are that calculation's too, where the lowest empty one is often a diffuse state, and the dipole is about the centre of mass.", "tests": "Of 464 species that were searched again with twice the starts, 13 came out over 14 kJ/mol lower with outer waters, which is 2.5 powers of ten in a constant, and 13 as much higher. The largest fall was 25 kJ/mol. Of 925 searches of outer waters on ions that had several, 1 ended over 25 kJ/mol above their middle one, or the lower of two. Such a stray is left out, but wouldn't be noticed in a complex with a ligand, which nearly always has only one. In 189 reactions with no outer waters, ωB97M-V/def2-QZVPPD was 2.9 kJ/mol from the main method on average (4.2% of their free energies' mean size). In 189 reactions with no outer waters, ωB97M-V by Psi4 was 0.9 kJ/mol from the main method on average (1.3% of their free energies' mean size).", "runs": "The runs below include those on rival forms, whose warnings needn't apply to the forms that are used."}, "results": [{"model": "with 12 outer waters", "equation": "[Zr(OH)₂(H₂O)₆]²⁺ + NH₃ ⇌ [Zr(NH₃)(OH)₂(H₂O)₅]²⁺ + H₂O", "known_error": "We found too few measured constants of this sort to check it. As a rough guide, this is the check of our binding constants. Against 553 binding constants that were measured, or follow from measured constants, ωB97M-V's values with 12 outer waters were 2.5 powers of ten off on average (50% of their mean size), with a mean error of +1.8.", "scatter": "Independent searches of one solute's outer waters scatter by about 6 kJ/mol, which here is a standard deviation of about 1.4 in the value.", "log₁₀ K of exchange": {"ωB97M-V": -0.5, "PBE0-D3(BJ)": 0.7, "r²SCAN-D4": -0.4, "CCSD(T)": -0.3}, "agreement": "The 4 methods differ in sign, and span 1.2. They share the structures and the model of the water, whose errors aren't in that spread."}, {"model": "with no outer waters", "equation": "[Zr(OH)₂(H₂O)₆]²⁺ + NH₃ ⇌ [Zr(NH₃)(OH)₂(H₂O)₅]²⁺ + H₂O", "known_error": "We found too few measured constants of this sort to check it. As a rough guide, this is the check of our binding constants. Against 553 binding constants that were measured, or follow from measured constants, ωB97M-V's values with no outer waters were 9.3 powers of ten off on average (185% of their mean size), with a mean error of +9.3.", "log₁₀ K of exchange": {"ωB97M-V": 2.8, "PBE0-D3(BJ)": 3.5, "r²SCAN-D4": 2.8, "LC-ωPBE-D3(BJ)": 3.7, "CCSD(T)": 2.9}, "agreement": "The 5 methods agree in sign, and span 0.9, or 32% of ωB97M-V's value. They share the structures and the model of the water, whose errors aren't in that spread.", "in_another_continuum": {"ωB97M-V in C-PCM": 3.0}}], "free_energy's_parts_kJ_per_mol": {"ωB97M-V energy in a vacuum": -35.0, "ωB97M-V SMD solvation": 5.1, "B3LYP-D4 nuclear motion, with spin and symmetry": 14.0, "total with no outer waters": -15.9, "ωB97M-V change to the model with outer waters": 18.6, "total with 12 outer waters": 2.7}, "species": [{"species": "[Zr(OH)₂(H₂O)₆]²⁺", "spin": "singlet", "coordination_number": 8, "shape": "dodecahedral", "bonds_to_the_centre": [{"donor": "OH", "B3LYP-D4_lengths_Å": [1.996, 2.001], "ωB97M-V_bond_orders": [0.89, 0.87]}, {"donor": "H₂O", "B3LYP-D4_lengths_Å": [2.3, 2.323, 2.332, 2.338, 2.381, 2.392], "ωB97M-V_bond_orders": [0.33, 0.32, 0.32, 0.32, 0.28, 0.27]}], "ωB97M-V_charges_e": {"Zr": 1.77, "H₂O, on average": 0.18, "OH, on average": -0.44}, "most_positive_proton": {"on": "O", "ωB97M-V_charge_e": 0.444, "B3LYP-D4_bond_length_Å": 0.972}, "ωB97M-V_levels_eV": {"highest filled": -11.054, "lowest empty": 0.344}, "ωB97M-V_dipole_D": 14.17, "ωB97M-V_SMD_solvation_energy_kJ_per_mol": -979.8, "CCSD_T1_diagnostic": 0.0147, "B3LYP-D4_zero_point_energy_kJ_per_mol": 458.8, "symmetry_number": 1.0, "searched": {"relaxations by the learned potential": 264, "constitutions ranked by DFT": 17, "forms that DFT began to relax": 6}, "other_forms": [{"form": "[Zr(OH)₂(H₂O)₅]²⁺", "spin": "singlet", "shape": "pentagonal bipyramidal", "donors": {"H₂O": 5, "OH": 2}, "free_energy_above_it_with_no_outer_waters_kJ_per_mol": {"ωB97M-V": -6.2, "PBE0-D3(BJ)": -12.3, "r²SCAN-D4": -5.9, "LC-ωPBE-D3(BJ)": -12.0}}, {"form": "[Zr(OH)₂(H₂O)₄]²⁺", "spin": "singlet", "shape": "octahedral", "donors": {"H₂O": 4, "OH": 2}, "free_energy_above_it_with_no_outer_waters_kJ_per_mol": {"ωB97M-V": -8.0, "PBE0-D3(BJ)": -19.2, "r²SCAN-D4": -4.3, "LC-ωPBE-D3(BJ)": -20.5}}], "forms_compared_with_outer_waters": {"about": "Each is from its own search, and as DFT left it. Their free energies are by ωB97M-V and the learned potential's vibrations, and are unsure by about 10 kJ/mol. ", "forms": [{"form": "[Zr(OH)₂(H₂O)₆]²⁺", "spin": "singlet", "shape": "dodecahedral", "donors": {"H₂O": 6, "OH": 2}, "free_energy_kJ_per_mol": 0}, {"form": "[Zr(OH)₂(H₂O)₅]²⁺", "spin": "singlet", "shape": "capped trigonal prismatic", "donors": {"H₂O": 5, "OH": 2}, "free_energy_kJ_per_mol": 5}]}, "its_clusters_with_outer_waters": [{"hydrogen_bonds_given_to_the_outer_waters": 10, "hydrogen_bonds_taken_from_them": 3, "ωB97M-V_charge_on_them_e": 0.53, "B3LYP-D4_bonds_to_the_centre_Å": {"OH": [2.053, 2.084], "H₂O": [2.242, 2.257, 2.299, 2.326, 2.329, 2.366]}, "ωB97M-V_chemical_potential_less_that_with_no_outer_waters_kJ_per_mol": -45.2}, {"hydrogen_bonds_given_to_the_outer_waters": 12, "hydrogen_bonds_taken_from_them": 3, "ωB97M-V_charge_on_them_e": 0.61, "B3LYP-D4_bonds_to_the_centre_Å": {"OH": [2.061, 2.082], "H₂O": [2.25, 2.255, 2.301, 2.322, 2.337, 2.343]}, "ωB97M-V_chemical_potential_less_that_with_no_outer_waters_kJ_per_mol": -49.7}]}, {"species": "NH₃", "spin": "singlet", "most_positive_proton": {"on": "N", "ωB97M-V_charge_e": 0.304, "B3LYP-D4_bond_length_Å": 1.023}, "ωB97M-V_most_negative_donor's_charge_e": -0.91, "ωB97M-V_levels_eV": {"highest filled": -10.225, "lowest empty": 1.528}, "ωB97M-V_dipole_D": 2.06, "ωB97M-V_SMD_solvation_energy_kJ_per_mol": -13.8, "CCSD_T1_diagnostic": 0.0081, "B3LYP-D4_zero_point_energy_kJ_per_mol": 88.7, "symmetry_number": 3, "searched": {"relaxations by the learned potential": 88, "constitutions ranked by DFT": 1, "forms that DFT began to relax": 1}, "its_clusters_with_outer_waters": [{"hydrogen_bonds_given_to_the_outer_waters": 0, "hydrogen_bonds_taken_from_them": 1, "ωB97M-V_charge_on_them_e": -0.11, "ωB97M-V_chemical_potential_less_that_with_no_outer_waters_kJ_per_mol": 13.4}, {"hydrogen_bonds_given_to_the_outer_waters": 0, "hydrogen_bonds_taken_from_them": 1, "ωB97M-V_charge_on_them_e": -0.12, "ωB97M-V_chemical_potential_less_that_with_no_outer_waters_kJ_per_mol": 7.4}, {"hydrogen_bonds_given_to_the_outer_waters": 1, "hydrogen_bonds_taken_from_them": 1, "ωB97M-V_charge_on_them_e": -0.1, "ωB97M-V_chemical_potential_less_that_with_no_outer_waters_kJ_per_mol": 12.0}]}, {"species": "[Zr(NH₃)(OH)₂(H₂O)₅]²⁺", "spin": "singlet", "coordination_number": 8, "shape": "dodecahedral", "bonds_to_the_centre": [{"donor": "NH₃", "B3LYP-D4_lengths_Å": [2.361], "ωB97M-V_bond_orders": [0.4]}, {"donor": "OH", "B3LYP-D4_lengths_Å": [2.003, 2.012], "ωB97M-V_bond_orders": [0.87, 0.85]}, {"donor": "H₂O", "B3LYP-D4_lengths_Å": [2.3, 2.322, 2.342, 2.409, 2.415], "ωB97M-V_bond_orders": [0.33, 0.32, 0.31, 0.27, 0.27]}], "ωB97M-V_charges_e": {"Zr": 1.75, "NH₃": 0.25, "OH, on average": -0.45, "H₂O, on average": 0.18}, "most_positive_proton": {"on": "O", "ωB97M-V_charge_e": 0.444, "B3LYP-D4_bond_length_Å": 0.972}, "ωB97M-V_levels_eV": {"highest filled": -10.899, "lowest empty": 0.357}, "ωB97M-V_dipole_D": 13.72, "ωB97M-V_SMD_solvation_energy_kJ_per_mol": -957.7, "CCSD_T1_diagnostic": 0.0145, "B3LYP-D4_zero_point_energy_kJ_per_mol": 496.4, "symmetry_number": 0.5, "searched": {"relaxations by the learned potential": 264, "constitutions ranked by DFT": 17, "forms that DFT began to relax": 6}, "other_forms": [{"form": "[Zr(NH₃)(OH)₂(H₂O)₃]²⁺", "spin": "singlet", "shape": "octahedral", "donors": {"NH₃": 1, "OH": 2, "H₂O": 3}, "free_energy_above_it_with_no_outer_waters_kJ_per_mol": {"ωB97M-V": -16.1, "PBE0-D3(BJ)": -26.7, "r²SCAN-D4": -12.1, "LC-ωPBE-D3(BJ)": -28.4}}, {"form": "[Zr(NH₃)(OH)₂(H₂O)₄]²⁺", "spin": "singlet", "shape": "pentagonal bipyramidal", "donors": {"NH₃": 1, "OH": 2, "H₂O": 4}, "free_energy_above_it_with_no_outer_waters_kJ_per_mol": {"ωB97M-V": -7.0, "PBE0-D3(BJ)": -12.9, "r²SCAN-D4": -5.6, "LC-ωPBE-D3(BJ)": -13.0}}], "B3LYP-D4_harmonic_wavenumbers_cm⁻¹": "61 108 120 134 140 152 157 170 180 181 192 196 210 219 224 239 240 250 266 275 282 294 297 313 326 338 355 362 378 389 420 456 503 555 576 589 595 602 616 634 663 671 691 1212 1546 1582 1587 1589 1594 1606 1613 3453 3565 3571 3739 3740 3745 3746 3748 3808 3815 3820 3821 3822 3824 3826", "B3LYP-D4_atoms_Å": "Zr 0.000 0.000 0.000; N -1.069 -0.237 2.091; H -0.846 0.566 2.684; H -2.088 -0.259 2.003; H -0.792 -1.078 2.603; O 1.563 0.394 1.188; O 0.520 -2.186 0.870; O -1.185 1.613 0.204; O -1.712 -1.473 -0.433; O -0.827 0.378 -2.237; O 1.296 1.601 -1.116; O 1.332 -1.162 -1.505; H 1.745 -0.068 2.018; H 1.466 -2.303 1.056; H 0.253 -2.974 0.370; H -1.160 2.313 -0.465; H -2.042 -2.117 0.215; H -2.492 -1.127 -0.898; H -0.864 -0.379 -2.844; H -1.695 0.809 -2.293; H 2.256 1.524 -0.990; H 1.143 1.661 -2.074; H 1.535 -0.776 -2.372; H 1.188 -2.111 -1.652", "forms_compared_with_outer_waters": {"about": "Each is from its own search, and as DFT left it. Their free energies are by ωB97M-V and the learned potential's vibrations, and are unsure by about 10 kJ/mol. ", "forms": [{"form": "[Zr(NH₃)(OH)₂(H₂O)₅]²⁺", "spin": "singlet", "shape": "dodecahedral", "donors": {"NH₃": 1, "OH": 2, "H₂O": 5}, "free_energy_kJ_per_mol": 0}, {"form": "[Zr(NH₃)(OH)₂(H₂O)₃]²⁺", "spin": "singlet", "shape": "octahedral", "donors": {"NH₃": 1, "OH": 2, "H₂O": 3}, "free_energy_kJ_per_mol": 1}]}, "its_clusters_with_outer_waters": [{"hydrogen_bonds_given_to_the_outer_waters": 10, "hydrogen_bonds_taken_from_them": 5, "ωB97M-V_charge_on_them_e": 0.45, "B3LYP-D4_bonds_to_the_centre_Å": {"NH₃": [2.373], "OH": [2.043, 2.049], "H₂O": [2.24, 2.318, 2.337, 2.389, 2.398]}, "ωB97M-V_chemical_potential_less_that_with_no_outer_waters_kJ_per_mol": -26.9}], "the_first_cluster's_B3LYP-D4_atoms_Å": "Zr 0.000 0.000 0.000; N -1.414 -0.068 1.905; H -1.233 0.749 2.491; H -2.401 -0.027 1.642; H -1.287 -0.896 2.489; O 1.324 0.716 1.390; O 0.588 -1.890 1.338; O -1.232 1.627 -0.090; O -1.465 -1.635 -0.443; O -0.585 0.190 -2.255; O 1.474 1.485 -1.172; O 1.563 -1.280 -1.136; H 1.343 0.313 2.269; H 1.565 -2.019 1.357; H 0.201 -2.790 1.249; H -0.991 2.343 -0.711; H -1.936 -2.132 0.295; H -2.173 -1.481 -1.138; H -0.400 -0.532 -2.915; H -1.513 0.442 -2.371; H 2.334 1.658 -0.708; H 1.707 1.152 -2.064; H 1.907 -0.898 -1.984; H 1.203 -2.171 -1.376; O -2.754 -1.561 -4.794; H -3.178 -2.330 -5.208; H -2.971 -0.816 -5.377; O -0.057 -1.699 -4.090; H -0.964 -1.734 -4.469; H 0.007 -2.470 -3.485; O 3.569 1.801 0.508; H 2.841 1.352 1.019; H 4.255 1.126 0.393; O 2.187 -0.056 -3.463; H 1.525 -0.547 -3.991; H 3.040 -0.186 -3.903; O -0.104 3.723 -1.733; H 0.599 3.046 -1.624; H -0.338 3.685 -2.673; O -3.489 -1.296 -2.098; H -3.281 -1.316 -3.058; H -3.684 -0.358 -1.845; O 3.328 -1.962 0.949; H 2.992 -1.717 0.063; H 3.749 -2.827 0.829; O -4.663 -3.376 -0.684; H -4.306 -2.664 -1.266; H -4.644 -4.180 -1.225; O -2.795 -3.050 1.319; H -3.481 -3.340 0.672; H -2.134 -3.771 1.376; O -0.413 -4.487 1.337; H -0.203 -5.039 0.567; H -0.103 -4.994 2.104; O -3.749 1.161 -1.001; H -2.837 1.343 -0.643; H -3.980 1.945 -1.521; O 0.125 -3.428 -1.908; H -0.581 -3.055 -1.338; H 0.203 -4.367 -1.683"}], "run_times": ["a search by a learned potential (OrbMol-v2, with a cheap continuum), with single points by B3LYP-D4 in C-PCM water in PySCF, 4 runs (3 to 26 atoms): 18 to 331 s each on 8 vCPUs (AMD EPYC, Intel Xeon).", "relaxation of the likeliest forms by B3LYP-D4 in C-PCM water, in PySCF, 3 runs (20 to 26 atoms): 245 to 623 s each on 8 vCPUs (AMD EPYC, Intel Xeon).", "a search by a learned potential (OrbMol-v2, with a cheap continuum), with single points and forces by B3LYP-D4 in C-PCM water in PySCF, 2 runs (26 to 27 atoms): 395 to 532 s each on 8 vCPUs (AMD EPYC).", "relaxation of the likeliest forms by B3LYP-D4 in C-PCM water, in PySCF, 2 runs (3 to 4 atoms): 17 to 23 s each on 4 vCPUs (AMD EPYC).", "vibrations by B3LYP-D4 in C-PCM water, in PySCF, 2 runs (3 to 4 atoms): 5 to 7 s each on 4 vCPUs (AMD EPYC).", "def2-TZVPD single points in PySCF, in four functionals in SMD water, and in ωB97M-V also in C-PCM and a vacuum, 11 runs (3 to 24 atoms): 11 to 794 s each on 4 vCPUs (AMD EPYC, Intel Xeon).", "vibrations by B3LYP-D4 in C-PCM water, in PySCF, 7 runs (17 to 24 atoms): 236 to 619 s each on 16 vCPUs (AMD EPYC, Intel Xeon).", "a search of outer waters by a learned potential (OrbMol-v2, with a cheap continuum), 9 runs (40 to 60 atoms): 514 to 1,183 s each on 32 vCPUs (AMD EPYC, Intel Xeon).", "relaxation with outer waters by B3LYP-D4 in C-PCM water, in PySCF, 15 runs (40 to 60 atoms): 252 to 1,920 s each on 16 vCPUs (AMD EPYC, Intel Xeon).", "a search of outer waters by a learned potential (OrbMol-v2, with a cheap continuum), with a closed-shell stand-in for the centre, 6 runs (54 to 60 atoms): 835 to 1,764 s each on 32 vCPUs (AMD EPYC, Intel Xeon).", "def2-TZVPD single points in PySCF, in three functionals in SMD water, 3 runs (59 to 60 atoms): 863 to 949 s each on 32 vCPUs (AMD EPYC).", "def2-TZVPD single points in PySCF, in three functionals in SMD water, 3 runs (54 to 56 atoms): 1,069 to 1,164 s each on 16 vCPUs (AMD EPYC).", "vibrations with outer waters by B3LYP-D4 in C-PCM water, in PySCF, 12 runs (40 to 60 atoms): 763 to 2,453 s each on 32 vCPUs (AMD EPYC, Intel Xeon).", "def2-TZVPD single points in PySCF, in three functionals in SMD water, 3 runs (40 atoms): 663 to 699 s each on 8 vCPUs (AMD EPYC)."]}